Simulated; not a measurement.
{"formula": "MoFe5Pt6", "space_group": "Immm", "property": "Bader charges", "method": {"name": "r²SCAN, with Bader's analysis of the density", "program": "our DFT code", "known_error": "In our tests on over 100 crystals, our DFT code's and VASP's mean charges of an element differed by 0.01 e in the median, and by about 0.3 e at most, in perchlorates, where our DFT code's match a calculation with all the electrons."}, "notes": ["Sites are numbered by element in the order of the structure's list, and are given only where an element's atoms differ by 0.05 e or more.", "A Bader charge is not an oxidation state: in a salt it's usually smaller, and in an alloy it also counts how the atoms share the space.", "Our own script averages the atoms' charges, and gives any maximum of the density on a bond between two like atoms of a non-metal or metalloid to those atoms.", "Electrons between the atoms, as in an electride, count as an atom's unless the density has a maximum there.", "The values leave out spin–orbit coupling.", "The remaining notes are on the crystal's structure and ground state.", "r²SCAN puts the magnetic metals Cr, Fe and Co too low in energy beside many of their compounds, so one that has been made can seem unstable, most of all where that element is among its competing phases.", "r²SCAN can give a metal moments that are too large, or that the real one lacks, and can choose the wrong order."], "values": {"mean_charges_e": {"Mo": 1.04, "Fe": 0.72, "Pt": -0.77}, "charges_of_unlike_sites_e": {"Fe1": 0.74, "Fe2": 0.75, "Fe3": 0.69}, "mean_basin_volumes_Å3": {"Mo": 12.7, "Fe": 10.3, "Pt": 17.6}}, "structure": {"cell": {"a": 3.84, "b": 7.624, "c": 11.577}, "sites": [["Mo", "2a", 0, 0, 0], ["Fe", "2d", 0.5, 0, 0.5], ["Fe", "4i", 0, 0, 0.3351], ["Fe", "4j", 0.5, 0, 0.1668], ["Pt", "4h", 0, 0.2496, 0.5], ["Pt", "8l", 0, 0.2495, 0.1674]], "relaxed_in": "r²SCAN", "starting_structure": "a calculated one from the Alexandria database"}, "ground_state": {"method": "r²SCAN", "program": "our DFT code", "energy_above_hull_meV_per_atom": 28, "magnetic_order": "ferrimagnetic"}, "run_times": {"this_property": ["Our DFT code, r²SCAN single point with Bader charges (12 atoms, 540 k-points, spin-polarised): 60 s on 16 vCPUs (AMD EPYC)."]}}